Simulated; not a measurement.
{"formula": "Cu4Te5O12Cl4", "space_group": "P4/n", "property": "band gap", "method": {"name": "HSE06, without phonons or spin–orbit coupling, but for the values that name the coupling", "program": "dft", "known_error": "In our tests on nine magnetic oxides of copper, HSE06's gap was always wider than the measured one, by 1.4 eV on average."}, "notes": ["Whether the gap is direct is judged in the zone of the magnetic cell, which is twice as large as the crystal's primitive cell and folds its bands.", "Excitations within a partly filled d shell can absorb light far below this gap.", "That is with the moments along c, and is only an estimate, since a magnet's band edges may be other states in the two methods.", "The remaining notes are on the crystal's structure and ground state.", "r²SCAN can choose the wrong magnetic order, or give one to a crystal that really has none."], "structure": {"origin_choice": 2, "cell": {"a": 11.437, "c": 6.335}, "sites": [["Cu", "8g", 0.0951, 0.7435, 0.1492], ["Te", "2c", 0.25, 0.25, 0.135], ["Te", "8g", 0.0215, 0.6759, 0.6302], ["Cl", "8g", 0.054, 0.3838, 0.8346], ["O", "8g", 0.0779, 0.7881, 0.4399], ["O", "8g", 0.096, 0.2143, 0.2712], ["O", "8g", 0.1286, 0.716, 0.8534]], "relaxed_in": "r²SCAN", "starting_structure": "a calculated one from the Materials Project"}, "values": {"band_gap_eV": 3.61, "gap_type": "direct", "least_direct_gap_eV": 3.61, "band_gap_with_spin_orbit_eV": 3.6, "sizes_of_the_largest_moments_within_atomic_spheres_μB": {"Cu": 0.72}}, "ground_state": {"method": "r²SCAN", "program": "dft", "energy_above_hull_meV_per_atom": 0, "band_gap_eV": 1.5, "band_gap_with_spin_orbit_eV": 1.49, "magnetic_order": "antiferromagnetic"}, "notes_on_the_results": {"notes": ["The gap with spin–orbit coupling is HSE06's, less the 0.01 eV that the coupling takes from the gap in r²SCAN on this structure."]}, "run_times": {"this_property": ["HSE06 single point with band energies (100 atoms, 2 k-points, bands at 2 k-points, spin-polarised): 3.5 min on 32 vCPUs (Intel Xeon)."]}}